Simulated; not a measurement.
{"formula": "C10H28Cl4N4O4", "space_group": "P-1", "property": "electric field gradients and quadrupole couplings", "method": {"name": "r²SCAN+rVV10", "program": "dft", "known_error": "In our tests on 74 crystals, 83 quadrupole couplings of various elements lay typically 10% from the measured ones, and within 25% four times in five, though small ones can be far off."}, "notes": ["The gradients are for atoms at rest. Vzz is the tensor's principal value of largest size. A coupling is the size of eQVzz/h, for the isotope's tabulated quadrupole moment Q (Stone, IAEA, INDC(NDS)-0833, 2021). A site's number counts its element's sites in the structure's order.", "Our tests had no ²H, and no ¹⁴N in a molecule. Where water or a CH₃, NH₃ or NH₄ group turns, a measured coupling is an average, and can be far smaller.", "The remaining notes are on the crystal's structure and ground state.", "In a crystal of molecules, the gap in r²SCAN+rVV10 was typically 35 to 45% narrower than by G₀W₀ in our tests."], "caution": "Some of these results are doubtful; see the notes after them.", "values": {"sites": {"C1": {"Vzz_1e21_V_per_m2": 4.91, "asymmetry": 0.13}, "C2": {"Vzz_1e21_V_per_m2": 4.96, "asymmetry": 0.22}, "C3": {"Vzz_1e21_V_per_m2": 0.79, "asymmetry": 0.67}, "C4": {"Vzz_1e21_V_per_m2": 3.82, "asymmetry": 0.43}, "C5": {"Vzz_1e21_V_per_m2": 3.81, "asymmetry": 0.33}, "H1": {"Vzz_1e21_V_per_m2": 2.59, "asymmetry": 0.09, "isotope": "2H", "quadrupole_coupling_size_MHz": 0.179, "highest_NQR_line_MHz": 0.138}, "H2": {"Vzz_1e21_V_per_m2": 2.7, "asymmetry": 0.03, "isotope": "2H", "quadrupole_coupling_size_MHz": 0.187, "highest_NQR_line_MHz": 0.141}, "H3": {"Vzz_1e21_V_per_m2": 2.35, "asymmetry": 0.13, "isotope": "2H", "quadrupole_coupling_size_MHz": 0.162, "highest_NQR_line_MHz": 0.127}, "H4": {"Vzz_1e21_V_per_m2": 2.59, "asymmetry": 0.08, "isotope": "2H", "quadrupole_coupling_size_MHz": 0.179, "highest_NQR_line_MHz": 0.138}, "H5": {"Vzz_1e21_V_per_m2": 2.65, "asymmetry": 0.08, "isotope": "2H", "quadrupole_coupling_size_MHz": 0.183, "highest_NQR_line_MHz": 0.141}, "H6": {"Vzz_1e21_V_per_m2": 1.9, "asymmetry": 0.09, "isotope": "2H", "quadrupole_coupling_size_MHz": 0.131, "highest_NQR_line_MHz": 0.101}, "H7": {"Vzz_1e21_V_per_m2": 2.02, "asymmetry": 0.09, "isotope": "2H", "quadrupole_coupling_size_MHz": 0.14, "highest_NQR_line_MHz": 0.108}, "H8": {"Vzz_1e21_V_per_m2": 2.69, "asymmetry": 0.08, "isotope": "2H", "quadrupole_coupling_size_MHz": 0.186, "highest_NQR_line_MHz": 0.143}, "H9": {"Vzz_1e21_V_per_m2": 1.91, "asymmetry": 0.09, "isotope": "2H", "quadrupole_coupling_size_MHz": 0.132, "highest_NQR_line_MHz": 0.102}, "H10": {"Vzz_1e21_V_per_m2": 2.73, "asymmetry": 0.03, "isotope": "2H", "quadrupole_coupling_size_MHz": 0.189, "highest_NQR_line_MHz": 0.143}, "H11": {"Vzz_1e21_V_per_m2": 2.57, "asymmetry": 0.08, "isotope": "2H", "quadrupole_coupling_size_MHz": 0.178, "highest_NQR_line_MHz": 0.137}, "H12": {"Vzz_1e21_V_per_m2": 2.65, "asymmetry": 0.07, "isotope": "2H", "quadrupole_coupling_size_MHz": 0.183, "highest_NQR_line_MHz": 0.141}, "H13": {"Vzz_1e21_V_per_m2": 2.7, "asymmetry": 0.07, "isotope": "2H", "quadrupole_coupling_size_MHz": 0.186, "highest_NQR_line_MHz": 0.143}, "H14": {"Vzz_1e21_V_per_m2": 2.53, "asymmetry": 0.08, "isotope": "2H", "quadrupole_coupling_size_MHz": 0.175, "highest_NQR_line_MHz": 0.134}, "O1": {"Vzz_1e21_V_per_m2": 25.2, "asymmetry": 0.99, "isotope": "17O", "quadrupole_coupling_size_MHz": 15.6, "highest_NQR_line_MHz": 4.13}, "O2": {"Vzz_1e21_V_per_m2": 25.3, "asymmetry": 0.98, "isotope": "17O", "quadrupole_coupling_size_MHz": 15.7, "highest_NQR_line_MHz": 4.15}, "N1": {"Vzz_1e21_V_per_m2": 8.54, "asymmetry": 0.4, "isotope": "14N", "quadrupole_coupling_size_MHz": 4.22, "highest_NQR_line_MHz": 3.59}, "N2": {"Vzz_1e21_V_per_m2": 8.32, "asymmetry": 0.43, "isotope": "14N", "quadrupole_coupling_size_MHz": 4.11, "highest_NQR_line_MHz": 3.53}, "Cl1": {"Vzz_1e21_V_per_m2": -3.3, "asymmetry": 0.84, "Vzz_axis": "at 89° to the line to its nearest atom, an H", "isotope": "35Cl", "quadrupole_coupling_size_MHz": 6.52, "highest_NQR_line_MHz": 3.63}, "Cl2": {"Vzz_1e21_V_per_m2": 5.02, "asymmetry": 0.3, "Vzz_axis": "at 19° to the line to its nearest atom, an H", "isotope": "35Cl", "quadrupole_coupling_size_MHz": 9.93, "highest_NQR_line_MHz": 5.03}}}, "structure": {"cell": {"a": 7.645, "b": 8.307, "c": 8.623, "alpha": 67.17, "beta": 68.03, "gamma": 88.73}, "sites": [["C", "2i", 0.1149, 0.1019, 0.109], ["C", "2i", 0.1272, 0.309, 0.257], ["C", "2i", 0.1426, 0.291, 0.0841], ["C", "2i", 0.3769, 0.804, 0.4417], ["C", "2i", 0.3852, 0.7636, 0.283], ["H", "2i", 0.0217, 0.9702, 0.7804], ["H", "2i", 0.038, 0.3574, 0.0327], ["H", "2i", 0.1018, 0.7843, 0.3], ["H", "2i", 0.125, 0.0957, 0.9815], ["H", "2i", 0.1367, 0.4475, 0.2363], ["H", "2i", 0.1853, 0.5753, 0.6355], ["H", "2i", 0.2283, 0.725, 0.7191], ["H", "2i", 0.2385, 0.2513, 0.3017], ["H", "2i", 0.2683, 0.8154, 0.0891], ["H", "2i", 0.2828, 0.3589, 0.9783], ["H", "2i", 0.3624, 0.6216, 0.3212], ["H", "2i", 0.3831, 0.9448, 0.4092], ["H", "2i", 0.4757, 0.1793, 0.8286], ["H", "2i", 0.4995, 0.7583, 0.4736], ["O", "2i", 0.046, 0.7888, 0.5866], ["O", "2i", 0.2681, 0.023, 0.1571], ["N", "2i", 0.2067, 0.7106, 0.6106], ["N", "2i", 0.2425, 0.839, 0.208], ["Cl", "2i", 0.1759, 0.339, 0.6331], ["Cl", "2i", 0.3509, 0.7622, 0.8711]], "relaxed_in": "r²SCAN+rVV10", "starting_structure": "a measured one from the Crystallography Open Database"}, "ground_state": {"method": "r²SCAN+rVV10", "program": "dft", "energy_above_hull_meV_per_atom": 315, "magnetic_order": "none"}, "notes_on_the_results": {"notes": ["By Löwdin's projections, Cl1's p orbital along the axis of Vzz holds 1.95 electrons, and the two across it 1.87 each on average; Cl2's p orbital along the axis of Vzz holds 1.80 electrons, and the two across it 1.94 each on average. These counts move charge from anions to cations, so they compare only between sites with like neighbours, and to about 0.03 electron. In our tests an imbalance of under 0.2 electron followed the gradient poorly.", "Where the asymmetry is near 1, Vzz's sign and axis say little."]}, "run_times": {"this_property": ["r²SCAN+rVV10 single point with electric field gradients (50 atoms, 100 k-points): 21 s on 16 vCPUs (AMD EPYC).", "r²SCAN+rVV10 single point (50 atoms, 100 k-points): 32 s on 16 vCPUs (AMD EPYC).", "Together these used 14 vCPU-minutes."]}}